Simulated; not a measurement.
{"title": "Electromigration: the electrons' wind on dissolved Re as it jumps into a vacancy of Ru", "method": "Plane-wave PAW DFT, at 570 eV with a Fermi–Dirac smearing of 0.1 eV and no spin–orbit coupling, in a cell of 72 sites at the cold lattice. r²SCAN relaxed this named jump's ends, from shaken starts, and its path, by a nudged elastic band of five images, and searched its start and top for lower electronic states. Other routes through the crystal weren't searched here. On a spline through that band, and with no further relaxation, 9 images (half of them by symmetry) gave self-consistent Hamiltonians on 6×6×6 k-points, which the program projected on s, p and d orbitals on 2×2×2. The highest energy is that of a parabola through the top three. The wind is from our own script, and not from that program. It sets each Hamiltonian into the infinite crystal, solves for the scattered waves at the Fermi level (broadened by 0.06 eV) to all orders, fills them as a current would with one relaxation time for all, and sums their work on the atom and its yielding neighbours. Between images it interpolates the Hamiltonians by a cubic, and takes more points of that wherever the force peaks. PBEsol, RPBE and LAK take the same path, scaled to each one's own volume of the crystal, and start from the same spin state. This is a jump in the bulk, whereas atoms in a thin line mostly move along its boundaries and faces. LAK's energies aren't given.", "our tests": "From cells of 64 sites to ones of 108 or 125, r²SCAN's K changed by 1 to 11% for the own atoms of Al, Cu and Mo, by 9 µΩ·cm (over half of a value near zero) for Rh's, and by 40% for Ni in NiAl. From about 100 sites to twice as many, it changed by 7% for that jump and by 4% for one of Al in CuAl2. Twice as many images changed it by 2% or less for Mn in Cu and Nb in Al3Nb, by 3 and 12 µΩ·cm (17% and nearly all, of values near zero) for Ir in IrAl and Rh in RhSi, and by 6 to 48% for Co in Cu, Rh, Ir, W and Co2Si, whose electronic state seems to switch on the way. A band of 11 images changed it by at most 5% in five crooked jumps, and twice the broadening raised Mo's by 11%. On unrelaxed jumps in PBEsol, a rough second route through the program's own linear response gave the force at the top within about 15% in Cu and Al and 35% in Mo. The single relaxation time is untested, and matters most where electrons and holes nearly cancel.", "lab check": "This method missed its lab check. Against 14 firmly measured effective charges times resistivities, nearly all in noble or simple metals, the main method had the wrong sign in 1 (sodium, whose cold cell distorted), and erred by a factor of 1.7 on average, with a wrong sign counted as tenfold. Against 14 less certain ones it had the wrong sign in 4, and the factor was 3.3. In transition metals its sign was wrong in 3 of 4. Most measurements include the direct force, and laboratories differ severalfold. We found none for Ru, Mo, Rh, Ir, W or a compound.", "host": {"formula": "Ru", "structure": "hcp", "space group": "P6_3/mmc (194)", "a, b and c in r²SCAN, Å": [2.705, 2.705, 4.264]}, "jump": {"sites": "from the Ru site to another", "length, Å": 2.7, "in units of a, b and c": [1.0, 1.0, 0.0], "its path, in r²SCAN": "With its copies this jump leads only within layers."}, "result": {"about": "K is the current's work over the whole jump, divided by the jump's length, the charge e and the current density. It's negative where the atom is pushed along the electrons' flow, towards the anode, and K over the metal's resistivity is the wind's part of this jump's effective charge Z*. The field's direct force isn't in it. An element's measured Z* combines all the jumps that carry it through the crystal, and a solute's also has the flow of vacancies around it.", "the wind's coefficient K, in µΩ·cm, for a current along the jump": {"r²SCAN": 184, "PBEsol": 177, "RPBE": 185, "LAK": 194}, "K with the Fermi level 0.05 eV lower and higher, in r²SCAN": [184, 183], "direction": "As calculated, with the current along the jump, the wind pushes it against the electrons' flow in each method, and their range is 9% of their mean. K's real sign may be the opposite, since this method often had the wrong sign against the few, uncertain measurements in transition metals.", "the size of its mean force at 10 MA/cm², in r²SCAN, eV/µm": 0.18, "the highest energy over the start, with no current, eV": {"r²SCAN": 2.55, "PBEsol": 2.59, "RPBE": 2.35}, "rates": {"about": "The common logarithm of (kT/h) exp(−E/kT), per second, for this jump once the vacancy is there, with the highest energy as E. The prefactor is assumed, so it may be a power of ten or two off. In our tests, larger cells changed such barriers by up to 7%, or by up to about 2.5 powers of ten at 105 °C.", "105 °C": {"r²SCAN": -21.1, "PBEsol": -21.6, "RPBE": -18.4}, "400 °C": {"r²SCAN": -5.9, "PBEsol": -6.2, "RPBE": -4.4}}}, "along the path, in r²SCAN": {"the atom's progress along the jump at each image, Å": [0.02, 0.32, 0.66, 1.01, 1.36, 1.7, 2.06, 2.39, 2.69], "energy at each image, eV": [0.0, 0.38, 1.3, 2.21, 2.55, 2.21, 1.3, 0.38, 0.0], "K in each stretch between images, µΩ·cm": [187, 200, 183, 177, 177, 184, 201, 188], "its nearest atoms in r²SCAN, Å": {"at the start": ["2 Ru at 2.63", "2 Ru at 2.64", "2 Ru at 2.66", "1 Ru at 2.68", "1 Ru at 2.69", "1 Ru at 2.71", "1 Ru at 2.72", "1 Ru at 2.73"], "at the top": ["1 Ru at 2.39", "2 Ru at 2.45", "1 Ru at 2.52", "4 Ru at 2.82"]}, "the whole defect's resistivity, µΩ·cm per at.%": {"by our script, with Ziman's formula, along the jump": {"at the start": 7.79, "at the middle image": 13.3}, "at the start, as a mean over directions": {"by that formula": 7.49, "by the program's own solver, in r²SCAN": 7.18}}}, "series": ["The electrons' wind on dissolved Re in conductors for wiring", "The electrons' wind on atoms that jump 2.70 Å into a vacancy of Ru"], "structures, in r²SCAN": {"crystal": {"primitive vectors, Å": [[2.7045, 0.0, 0.0], [-1.3523, 2.3422, 0.0], [0.0, 0.0, 4.2635]], "atoms, Å": ["Ru 0 1.5615 1.0659", "Ru 1.3523 0.7807 3.1976"], "supercell, in primitive vectors": [[2, 4, 0], [-4, -2, 0], [0, 0, 3]]}, "the jump's two sites, Å": [[0.0, 1.5615, 1.0659], [1.3523, 3.9036, 1.0659]], "the atom and its nearest at the start, from its first site": ["Re 0.008 0.023 0", "Ru 0.031 1.581 2.12", "Ru 0.031 1.581 -2.12", "Ru 1.355 -0.774 -2.125", "Ru 1.355 -0.773 2.126", "Ru -1.359 -0.785 -2.131", "Ru -1.359 -0.785 2.131", "Ru -1.339 2.342 0", "Ru 2.698 0.015 0", "Ru -2.704 0.009 0", "Ru 1.345 -2.345 0", "Ru -1.346 -2.343 0", "Ru 2.672 1.581 -2.123", "Ru 2.672 1.581 2.123", "Ru -2.71 1.561 -2.132", "Ru -2.71 1.561 2.133", "Ru 0 -3.12 2.134", "Ru 0 -3.12 -2.134", "Ru -0.002 0.007 4.253", "Ru -0.002 0.007 -4.253"], "the atom and its nearest at the top, from its first site": ["Re 0.818 1.084 -0.001", "Ru 2.891 -0.107 0", "Ru -0.02 1.574 -2.251", "Ru -0.02 1.573 2.251", "Ru -1.36 2.347 0", "Ru 2.662 1.56 -2.08", "Ru 1.333 -0.745 2.081", "Ru 1.334 -0.747 -2.081", "Ru 2.662 1.56 2.079", "Ru 1.352 -2.357 0", "Ru 4.069 2.351 0", "Ru -1.312 -0.78 -2.121", "Ru -1.313 -0.78 2.122", "Ru 1.372 3.868 -2.122", "Ru 1.372 3.868 2.123", "Ru -2.664 -0.021 0", "Ru 0.039 4.663 0", "Ru -1.354 -2.385 0", "Ru 2.741 4.709 0"]}, "run_times": ["r²SCAN relaxation of the perfect crystal (2 atoms): 9 s on 8 vCPUs (AMD EPYC).", "r²SCAN relaxations and nudged elastic band in the DFT code (71 atoms): 7,547 s on 16 vCPUs (Intel Xeon).", "r²SCAN single points along a jump, with their models in local orbitals, in the DFT code (71 atoms): 4,433 s on 16 vCPUs (Intel Xeon).", "PBEsol stresses of the perfect crystal, for its volume, in the DFT code (2 atoms): 14 s on 8 vCPUs (AMD EPYC).", "PBEsol single points along a jump, with their models in local orbitals, in the DFT code (71 atoms): 2,443 s on 16 vCPUs (Intel Xeon 6975P-C).", "RPBE stresses of the perfect crystal, for its volume, in the DFT code (2 atoms): 15 s on 8 vCPUs (AMD EPYC).", "RPBE single points along a jump, with their models in local orbitals, in the DFT code (71 atoms): 1,578 s on 16 vCPUs (AMD EPYC 9R45).", "LAK stresses of the perfect crystal, for its volume, in the DFT code (2 atoms): 19 s on 8 vCPUs (AMD EPYC).", "LAK single points along a jump, with their models in local orbitals, in the DFT code (71 atoms): 2,017 s on 16 vCPUs (AMD EPYC).", "r²SCAN residual resistivity in the DFT code (71 atoms): 320 s on 16 vCPUs (AMD EPYC)."]}